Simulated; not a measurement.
{"film": "amorphous Ga₂O₃", "defect": "one added H", "method": "Plane-wave PAW DFT in VASP 6.6.1, with the potentials In_d, Ga_d_GW, Zn, O and H, at 450 eV, in a periodic amorphous cell of about 72 metal atoms, made self-consistent at the one k-point (¼, ¼, ¼). Each run begins with a rough one in PBEsol, which in a charged cell gives a BRMIX warning, as it starts from neutral atoms. Every run is a single point at a structure that r²SCAN relaxed in our DFT code, in a cell that a learned potential had quenched. A defect's structure is a minimum from a search about one site. It needn't be the lowest there, nor its charge the stable one. The cell has one defect for about 100 O, and a uniform background cancels any charge. Its O are matched to the perfect film's by the least movement, which also names any vacant site, and a distance from the defect is from the nearest of that site and its H. r²SCAN and LAK are meta-GGAs, and HSE06 is a screened hybrid. A shift is a core electron's binding energy, as XPS sees it, less its element's mean in the perfect cell. An initial-state shift has no hole, and is that of the depth of r²SCAN's 1s level, for the metals too. A shift with the hole comes from the cost in total energy of taking an electron from one atom's O 1s, In 3d, Ga 2p or Zn 2p shell and out of the cell, while the valence electrons relax, without spin, and the atoms and the other core electrons are held. That cost less the 1s level's depth is set against its mean over eight O, or two atoms of that metal, drawn at random from the perfect cell, and the difference is added to the initial-state shift. A defect's cell is aligned with the perfect one on the levels of the half of the atoms that lie furthest from the defect. The atoms described are any hydroxyl's O, the nearest metal to any H on metal and, where electrons are trapped, the nearby metal or pair of metals whose spheres gain most s electrons in r²SCAN. Beside an H, those must also match the metals that hold the electrons in our DFT code. If that leaves no O or no metal, the most changed one is added, which is that within 4 Å whose 1s level the defect moves most, up or down. In, Ga and Zn count as bonded to O within 2.65, 2.35 and 2.5 Å, and to H within 2.45, 2.2 and 2.25, and H to O within 1.3.", "film's_making": "The film is modelled by 8 cubic, periodic and stoichiometric cells of 180 atoms, with no surface and no hydrogen of their own. A learned potential cooled each from a melt, at 10 K/ps from 1,900 to 700 K, at no pressure. r²SCAN relaxed the cells to zero pressure, though a cube keeps a shear stress of about 1 GPa, and aged them: it put a vacancy (neutral, and +2) or a proton at each O, or a hydride beside each metal atom, relaxed, undid that and relaxed again, and kept any form that was over 0.04 eV lower with no O–O or metal–metal bond. A wider search can still find lower ones. A sputtered or ALD film isn't made so, and its structure may differ.", "known_errors": "An initial-state shift can have the wrong sign beside a defect: in our first 450 or so defects, r²SCAN's hole added 0.4 to 1.0 eV at a hydroxyl, and took 0.3 to 1.0 eV from a metal with trapped electrons, 0.2 ± 0.1 from a hydride's metal and 0.1 ± 0.2 from an O beside a vacancy. Beside a charged defect that was alone, with no free carriers, the shifts would be roughly 0.2 eV higher for each positive charge and lower for each negative one, which can be 100% of them, and that isn't added. The few drawn atoms leave the zero of the shifts with a hole unsure by about 0.04 eV, or 8% of a shift of 0.5 eV. In five defects' cells, a cutoff of 600 eV or four k-points moved r²SCAN's shifts by at most 0.01 eV, or 2% of their mean size. Between gases, such shifts were within about 5% of those of PySCF with all electrons, though each metal had only two or three gases. No larger cell was tried, and no second code has repeated a film.", "lab_check": "Against hydroxyls' measured O 1s shifts in eight crystalline hydroxides and oxyhydroxides, r²SCAN's were 14% (0.16 eV) off on average, mostly too small, which passes our bar of 25%. LAK's and HSE06's were 12% off. In amorphous InGaZnO₄, ZnGa₂O₄ and ZnAl₂O₄, seven separations of O 1s from a metal's line, less the same in that metal's own oxide, were 92% (0.23 eV) off in r²SCAN, which misses that bar, though the sources themselves scatter by 0.1 to 0.3 eV. The shifts of metal–metal bonds in GaSe and InSe had the right sign and were 33% too small, but are too few for a test. No shift at a vacancy or a hydride was checked.", "series": "XPS shifts: added H atoms in amorphous Ga₂O₃", "cell": {"name": "cell 1, site 178", "atoms_with_no_defect": "Ga72 O108", "side_Å": 12.95, "film's_density_g/cm³": 5.26}, "charge": "−1", "hydrogen_is": "H on metal", "atoms_within_4_Å_of_the_defect_or_described_below,_by_their_numbers_in_this_cell,_xyz_in_Å": "H 180: 0.00 0.00 0.00; Ga 0: 1.45 -0.45 -0.41; Ga 31: -0.95 -0.32 1.56; O 173: -0.23 1.43 1.81; O 170: -1.95 -1.34 0.32; O 166: -0.75 1.98 -1.15; O 137: 1.24 -2.23 -0.04; O 179: 1.71 0.31 -2.06; O 178: 0.41 -1.25 2.40; O 159: -0.87 -0.58 -2.55; O 79: 1.51 2.36 -0.05; Ga 17: 1.67 1.42 1.76; Ga 68: -0.89 2.66 0.54; O 141: 2.76 0.11 0.80; Ga 71: -1.62 -1.89 -1.45; Ga 16: 0.99 2.09 -1.89; Ga 6: 1.44 -2.72 1.81; Ga 25: -1.82 1.66 -2.59; O 140: -2.36 -0.19 2.79; Ga 50: 0.85 -0.63 -3.50; O 175: -2.73 2.37 0.90; O 110: -0.60 -3.41 -1.77; Ga 32: 1.41 -3.33 -1.51", "about_this_form": ["This form came from a search for H on metal, which usually isn't the lowest at this charge: in r²SCAN a hydroxyl beside a metal–metal bond is often lower."], "atoms": [{"line": "O 1s of atom 110", "is": "the most changed O within 4 Å", "neighbours_(and_how_many_O_each_metal_has)": "Ga at 1.86 Å (4 O), Ga at 1.91 Å (4 O), Ga at 2.03 Å (5 O)", "from_the_defect_Å": 3.89, "in_the_perfect_film": "Ga at 1.89 Å (4 O), Ga at 1.90 Å (4 O), Ga at 1.94 Å (4 O)", "moved_from_there_Å": 0.33, "initial-state_shift_in_r²SCAN_eV": -0.12, "of_which_the_change_from_the_perfect_film_eV": -0.54, "shift_with_the_hole_eV": {"r²SCAN": -0.25, "LAK": -0.24, "HSE06": -0.26}}, {"line": "Ga 2p of atom 0", "is": "the nearest metal to an H on metal", "neighbours": "O at 1.83, 1.84 and 1.87 Å; H at 1.57 Å; nearest metal Ga at 2.87 Å", "from_the_defect_Å": 1.57, "in_the_perfect_film": "O at 1.84, 1.86, 1.87 and 1.87 Å; nearest metal Ga at 2.77 Å", "moved_from_there_Å": 1.02, "initial-state_shift_in_r²SCAN_eV": 0.09, "of_which_the_change_from_the_perfect_film_eV": -0.18, "shift_with_the_hole_eV": {"r²SCAN": -0.11, "LAK": -0.1, "HSE06": -0.15}}], "other_atoms_within_4_Å": {"columns": "the atom (and its neighbours), its distance from the defect in Å, its initial-state shift in r²SCAN, and the change in that from the perfect film, in eV", "rows": ["Ga 31 (4 O and 1 H, was 4 O) 1.85 0.08 0.04", "O 173 (Ga3) 2.31 -0.05 0.13", "O 170 (Ga3) 2.39 0.50 -0.25", "O 166 (Ga3) 2.41 -0.27 0.20", "O 137 (Ga3) 2.55 -0.04 -0.38", "O 179 (Ga3) 2.70 0.03 -0.16", "O 178 (Ga3) 2.74 -0.19 -0.05", "O 159 (Ga3, was Ga4) 2.76 -0.31 -0.21", "O 79 (Ga3) 2.81 -0.78 0.02", "Ga 17 (5 O) 2.81 0.02 0.04", "Ga 68 (4 O, was 5 O) 2.85 -0.09 0.22", "O 141 (Ga3) 2.88 0.42 -0.22", "Ga 71 (4 O) 2.88 0.06 -0.26", "Ga 16 (5 O) 2.99 -0.21 0.07", "Ga 6 (5 O) 3.57 -0.34 -0.23", "Ga 25 (5 O, was 6 O) 3.57 -0.51 -0.02", "O 140 (Ga3) 3.66 -0.16 -0.05", "Ga 50 (5 O) 3.66 -0.25 -0.18", "O 175 (Ga3) 3.73 -0.16 0.05", "Ga 32 (5 O, was 4 O) 3.92 -0.34 -0.59"]}, "initial-state_shifts_in_r²SCAN_of_the_cell's_108_O": {"mean_change_from_the_perfect_film_of_the_12_within_4_Å_eV": -0.12, "greatest_eV": {"here": 0.74, "at_the_same_sites_in_the_perfect_film": 0.75}, "number_over_+0.8_eV": {"here": 0, "at_the_same_sites_in_the_perfect_film": 0}}, "rough_addition_to_the_shifts_beside_the_defect_if_it_were_alone,_with_no_background_or_free_carriers,_as_a_point_charge_in_the_film's_calculated_static_permittivity_eV": -0.23, "mean_seconds_for_one_hole_on_16_vCPUs,_with_the_last_two_starting_from_r²SCAN's_orbitals": {"the start in PBEsol": 354, "r²SCAN": 428, "LAK": 490, "HSE06": 2655}, "run_times": ["r²SCAN ground state, with core levels and field gradients, in VASP, 2 runs (180 to 181 atoms): 492 to 727 s each on 16 vCPUs (AMD EPYC).", "single points with a core hole in r²SCAN, then LAK, then HSE06, in VASP, 2 runs (181 atoms): 3,631 to 4,226 s each on 16 vCPUs (AMD EPYC).", "LAK ground state, with core levels and field gradients, in VASP (181 atoms): 666 s on 16 vCPUs (AMD EPYC).", "HSE06 ground state, with core levels and field gradients, in VASP (181 atoms): 3,498 s on 16 vCPUs (AMD EPYC)."]}